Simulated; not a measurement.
{"fragment": "Al(N(CH3)2)2F", "formula": "AlC4H12N2F", "face": "D0₂₃-ZrAl₃(110)", "about": "Part of a network of reactions for the thermal atomic layer deposition of ZrAl3 on itself. The slab was cut from the crystal at rev-vdW-DF2's lattice (a = 4.007, c = 17.296 Å), and is 8.6 Å thick, with its lowest 57% of atoms held and Al outermost. In rev-vdW-DF2 it had the lowest surface energy of 26 endings of 5 low-index faces that aren't polar, each in its smallest cell, at chemical potentials midway between those of the film's equilibria with its two neighbouring solids. In rev-vdW-DF2's tests of this slab with Cl, CO and an adatom, a finer k-mesh than the energies' moved an energy of adsorption by up to 0.03 eV (1.9%), a wider cell (where the site was the same) by 0.01 eV (0.7%), and more held layers by 0.05 eV (3.6%), where the percentages are of those energies' mean size. The film is taken to be this form of the crystal, though it may grow in another, or be amorphous.", "method": "Plane-wave PAW DFT. rev-vdW-DF2 made the structures and vibrations, from starts that learned potentials proposed, and r²SCAN+rVV10, optB88-vdW and RPBE are single points on those structures. optB88-vdW is close kin to rev-vdW-DF2, so their agreement shows little, and RPBE has no dispersion, so it binds large fragments too weakly. A star marks what is adsorbed. Each fragment is alone in its cell on a clean face, where a film that grows is crowded and rough. Energies are electronic, with no zero-point energy unless they say so. The slab is Al66Zr18, with its lowest 48 atoms held, in a cell of 1.47 nm² by 25 Å, with a dipole correction. Its k-mesh is 2×2 shifted for structures and 3×3 shifted for energies, which are extrapolated from a Gaussian smearing of 0.2 eV. Each energy had a search for lower electronic states. rev-vdW-DF2's also tested for a magnet, and the other methods have spin only where it found one. Free molecules and solids were relaxed in rev-vdW-DF2 too, in cells and meshes of their own, and each method has one cutoff for them and the slab. Atoms count as bonded within 1.22 times the sum of their covalent radii plus 0.1 Å, and hollows of different stacking aren't told apart. Wavenumbers are with the slab held still, so by the reduced mass the stretch of a bond to one of its atoms is too low, by up to about half where that atom is much the lighter.", "search": "The learned potential PET-MAD relaxed 112 starts, which were made by docking it at random sites. It then tried 96 changes to the lowest. Another learned potential relaxed 144 more starts. DFT relaxed 3 of the proposed structures.", "known_errors": ["Against 9 binding energies of H, O and small molecules on Ru, Rh and Ir, derived from measurements, the mean absolute error was 0.33 eV (29% of the mean size) in rev-vdW-DF2, 0.49 (43%) in r²SCAN+rVV10, 0.33 (29%) in optB88-vdW and 0.29 (25%) in RPBE. In rev-vdW-DF2, all of them were too strong. RPBE's error is mostly that of NH₃ and two alkanes, which it binds too weakly or not at all. In rev-vdW-DF2, 7 differences between them of over 0.2 eV (0.61 on average) were 25% off, and 100% had the right sign. So rev-vdW-DF2 missed our pass mark (0.2 eV and 25%, with differences under 50% off and 85% right in sign). Trends between faces are barely tested. No measured case had a halogen, a precursor or a large ligand, or was on Mo or a compound.", "In all 26 whole reactions that were checked against tabulated enthalpies (of metal halides, carbonyls and RuO₄), all four methods put the way from the gaseous precursor to the film too far uphill, by a mean 1.6 to 1.9 eV a molecule (47% to 57% of the mean size). Their spread doesn't show this error, and how it's shared among the steps is unknown.", "A random 75 early fragments were searched again, about three times as hard and from another seed. In rev-vdW-DF2 that found a state over 0.1 eV lower (3% of a mean formation energy) in 6 of them, by at most 0.8 eV. The larger ones among them had had about 50 to 65 starts on PET-MAD, where later ones have 112."], "first_starts_that_became_something_else_on_PET-MAD": {"Al(N(CH3)2)2* + F*": 2}, "adsorption_energy_eV": {"reaction": "Al(N(CH3)2)2F(g) → Al(N(CH3)2)2F*", "rev-vdW-DF2": -3.1, "r²SCAN+rVV10": -3.34, "optB88-vdW": -3.11, "RPBE": -1.7, "range": "1.64 eV, 58% of their mean size (0.24 eV without RPBE)", "signs": "agree"}, "formation_energy_eV": {"reaction": "Al(solid) + 4 CH4(g) + 2 NH3(g) + HF(g) → Al(N(CH3)2)2F* + 5.5 H2(g)", "rev-vdW-DF2": -1.13, "r²SCAN+rVV10": -0.9, "optB88-vdW": -1.48, "RPBE": 1.28, "range": "2.76 eV, 230% of their mean size (0.58 eV without RPBE)", "signs": "differ, but only by RPBE's"}, "desorption": {"about": "Whole, by detailed balance with an ideal gas, assuming that every collision sticks with no barrier, on 15 sites a nm². It may react sooner. The adsorbate's atoms vibrate harmonically on a rigid slab, with imaginary modes and those under 50 cm⁻¹ raised to that, which understates the entropy of what is loosely bound.", "°C": [200, 300, 400], "rev-vdW-DF2_zero_point_change_on_adsorbing_eV": 0.03, "free_energy_of_adsorption_at_10_Pa_eV": {"rev-vdW-DF2": [-1.52, -1.2, -0.89], "r²SCAN+rVV10": [-1.76, -1.44, -1.13], "optB88-vdW": [-1.54, -1.22, -0.9], "RPBE": [-0.13, 0.19, 0.51]}, "log10_rate_constant_per_s": {"rev-vdW-DF2": [-12.4, -6.8, -2.9], "r²SCAN+rVV10": [-14.9, -8.9, -4.7], "optB88-vdW": [-12.5, -6.9, -3.0], "RPBE": [2.5, 5.5, 7.6], "range": [17.4, 14.4, 12.3], "range_without_RPBE": [2.5, 2.1, 1.8]}}, "in_rev-vdW-DF2": {"bonded": "Al to 3 Al and 1 Zr; N to 1 Al (×2); F to 1 Al", "bonds_to_the_slab_Å": {"Al1–Al(s)": [2.74, 2.8, 2.83], "Al1–Zr(s)": [2.8], "N6–Al(s)": [2.1], "N15–Al(s)": [2.12], "F20–Al(s)": [1.92]}, "own_bonds_Å": {"Al1–N6": 1.97, "C2–N6": 1.48, "N6–C7": 1.48, "Al1–N15": 1.96, "C11–N15": 1.48, "N15–C16": 1.48, "Al1–F20": 1.85}, "bader_charge_e": -1.27, "bader_charges_e": {"Al1": 1.47, "C2": 0.29, "N6": -1.48, "C7": 0.3, "C11": 0.3, "N15": -1.48, "C16": 0.3, "F20": -0.96}, "work_function_eV": {"clean": 4.21, "with_it": 3.51}, "d_band_centre_of_the_bonded_atoms_when_clean_eV": 1.24, "largest_move_of_a_slab_atom_Å": 0.24, "wavenumbers_cm-1": "79 89 98 117 141 158 176 182 193 214 245 250 252 266 277 289 311 350 352 403 431 475 491 532 882 888 1020 1022 1076 1078 1093 1095 1135 1137 1203 1205 1385 1386 1411 1412 1414 1417 1435 1436 1439 1439 1451 1455 2870 2884 2894 2898 2926 2944 2947 2951 2954 2962 3014 3031", "poses_and_their_eV_above_it_on_the_structures_mesh": [["Al to 3 Al and 1 Zr; N to 1 Al (×2); F to 1 Al", 0.0], ["Al to 3 Al and 1 Zr; N to 1 Al (×2); F to 1 Al", 0.05], ["Al to 2 Al and 1 Zr; N to 1 Al (×2)", 0.11]], "structure_Å": "Al1 0.00 0.00 1.23; C2 2.17 1.56 2.43; H3 1.78 1.67 3.46; H4 3.27 1.71 2.46; H5 1.74 2.35 1.80; N6 1.84 0.22 1.89; C7 2.44 -0.80 2.78; H8 3.53 -0.63 2.85; H9 2.27 -1.81 2.38; H10 2.01 -0.74 3.79; C11 -2.36 -0.68 2.83; H12 -2.40 -1.57 2.19; H13 -1.83 -0.94 3.76; H14 -3.40 -0.39 3.09; N15 -1.69 0.44 2.13; C16 -1.68 1.62 3.01; H17 -2.71 1.96 3.23; H18 -1.17 1.39 3.97; H19 -1.15 2.46 2.53; F20 0.05 -1.81 1.57; Zr(s) -0.13 0.42 -1.54; Al(s) -2.50 0.84 0.21; Al(s) 2.47 -0.03 -0.10; Al(s) 0.39 -2.27 -0.26"}, "run_times": ["a search for a fragment's poses with the learned potential PET-MAD (104 atoms): 1,043 s on 16 vCPUs (Intel Xeon).", "relaxations with a learned potential, and not DFT (104 atoms): 23 s on one shared H100.", "rev-vdW-DF2 relaxation of a slab, 4 runs (84 to 104 atoms): 34 to 127 s each on 16 vCPUs (AMD EPYC, Intel Xeon).", "rev-vdW-DF2 single point on a slab, with a search for lower electronic states, 3 runs (84 to 104 atoms): 63 to 298 s each on 16 vCPUs (AMD EPYC, Intel Xeon).", "r²SCAN+rVV10 single point on a slab, with a search for lower electronic states, 2 runs (84 to 104 atoms): 99 to 293 s each on 16 vCPUs (AMD EPYC, Intel Xeon).", "optB88-vdW single point on a slab, with a search for lower electronic states, 2 runs (84 to 104 atoms): 37 to 56 s each on 16 vCPUs (AMD EPYC).", "RPBE single point on a slab, with a search for lower electronic states, 2 runs (84 to 104 atoms): 31 to 41 s each on 16 vCPUs (AMD EPYC).", "rev-vdW-DF2 force constants of an adsorbate by finite differences in the DFT code, 4 runs (104 atoms): 330 to 1,373 s each on 16 vCPUs (AMD EPYC, Intel Xeon)."]}